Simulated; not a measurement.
{"formula": "Au3Bi", "space_group": "Pmmn", "property": "electric field gradients and quadrupole couplings", "method": {"name": "r²SCAN", "program": "dft", "known_error": "These runs use's own PAW data, which differ from the ground state's."}, "notes": ["Spin–orbit coupling is left out, which can move the gradients at and beside Au and Bi. In our tests it moved some heavy elements' by next to nothing, and Bi's in Bi₂Se₃ by over half."], "structure": {"origin_choice": 2, "cell": {"a": 4.534, "b": 5.971, "c": 6.212}, "sites": [["Au", "2a", 0.25, 0.25, 0.24], ["Au", "4e", 0.25, 0.0056, 0.6463], ["Bi", "2b", 0.25, 0.75, 0.1146]], "relaxed_in": "r²SCAN", "starting_structure": "a calculated one, made by putting other elements into a structure from the Materials Project or the Crystallography Open Database and relaxing it with the learned potential PET-OMat"}, "values": {"sites": {"Au1": {"Vzz_1e21_V_per_m2": 10.7, "asymmetry": 0.76, "isotope": "197Au", "quadrupole_coupling_size_MHz": 141, "highest_NQR_line_MHz": 77.0}, "Au2": {"Vzz_1e21_V_per_m2": 10.7, "asymmetry": 0.31, "isotope": "197Au", "quadrupole_coupling_size_MHz": 142, "highest_NQR_line_MHz": 71.9}, "Bi": {"Vzz_1e21_V_per_m2": 24.6, "asymmetry": 0.42, "Vzz_axis": "along c", "isotope": "209Bi", "quadrupole_coupling_size_MHz": 251, "highest_NQR_line_MHz": 41.2}}}, "ground_state": {"method": "r²SCAN", "program": "dft", "energy_above_hull_meV_per_atom": 48, "magnetic_order": "none"}, "notes_on_the_results": {"notes": ["The gradients are for atoms at rest. Vzz is the tensor's principal value of largest size. A coupling is the size of eQVzz/h, for the isotope's tabulated quadrupole moment Q (Stone, IAEA, INDC(NDS)-0833, 2021, and for Bi arXiv:2503.19488). A site's number counts its element's sites in the structure's order.", "By Löwdin's projections in the DFT code, Bi's p orbital along the axis of Vzz holds 1.04 electrons, and the two across it 1.11 each on average. These counts move charge from anions to cations, so they compare only between sites with like neighbours, and to about 0.03 electron. In our tests an imbalance of under 0.2 electron followed the gradient poorly.", "The gradient at Au1 and Au2 is less sure than the known error says. Those of linear gold(I) were 11 to 38% too small, and those of square-planar gold(III) up to 1.9 mm/s off, most of all where the measured one is near zero.", "At Au1 and Au2, a coarser mesh of k-points may change the gradient by up to a quarter, or by 0.04 × 10²¹ V/m² where it is small."]}, "run_times": {"this_property": ["r²SCAN single point with electric field gradients (8 atoms, 2,340 k-points): 66 s on 4 vCPUs (Intel Xeon).", "r²SCAN single point with electric field gradients on a coarser k-mesh as a check (8 atoms, 1,080 k-points): 66 s on 4 vCPUs (Intel Xeon).", "r²SCAN single point (8 atoms, 588 k-points): 46 s on 4 vCPUs (Intel Xeon).", "Together these used 12 vCPU-minutes."]}}